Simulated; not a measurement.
{"series": "Loss of Me from MMe2(PMe3)2 as a radical, in the gas", "what_changes": "the central atom, M", "about": "These values are gathered from the members' own records, and the series may have further members that aren't given here. A pair of members is compared in the methods that have both. The methods disagree on it if two put it in opposite orders, each by more than any stated margin, and it's otherwise too close to tell if one is within that margin. Signs are counted likewise. A percentage is null where the mean size is within the margin. Agreement between methods doesn't show that they're right.", "quantities": [{"quantity": "the reaction's enthalpy at 298 K, in kJ/mol", "methods_and_checks": ["Single points, in Gaussian bases, on PBE0-D3(BJ) structures, with shared vibrational and spin–orbit terms. CCSD(T) is in a triple-zeta basis, with MP2's correction to quadruple zeta. A member may never have been made. The check that follows covers only the members that are marked as within it. On 30 measured transition metals' bond enthalpies (nearly all to F, Cl or methyl, and none of them to Zr or Hf), ωB97M-V is off by a mean of 18 kJ/mol (4.8%), and passes the marks that were set beforehand."], "members": [{"member": "PdMe2(PMe3)2", "ωB97M-V": 232.7, "PBE0-D3(BJ)": 224.9, "r²SCAN-D4": 215.7, "ωB97M(2)": 242.8, "CCSD(T)": 239.7}, {"member": "PtMe2(PMe3)2", "ωB97M-V": 285.5, "PBE0-D3(BJ)": 274.9, "r²SCAN-D4": 258.4, "ωB97M(2)": 293.8, "CCSD(T)": 285.6}], "agreement": {"margin": 4.0, "all methods": {"on_each_member's_sign": {"agree": 2, "disagree": 0}, "on_each_pair's_order": {"agree": 1, "disagree": 0}}, "PBE0-D3(BJ) against ωB97M-V": {"on_each_member's_sign": {"agree": 2, "disagree": 0}, "on_each_pair's_order": {"agree": 1, "disagree": 0}, "mean_difference": -9.2, "mean_absolute_difference_as_percent_of_the_mean_size": 3.6, "mean_absolute_difference_in_changes_between_members_as_percent_of_their_mean_size": 5.3}, "r²SCAN-D4 against ωB97M-V": {"on_each_member's_sign": {"agree": 2, "disagree": 0}, "on_each_pair's_order": {"agree": 1, "disagree": 0}, "mean_difference": -22.1, "mean_absolute_difference_as_percent_of_the_mean_size": 8.5, "mean_absolute_difference_in_changes_between_members_as_percent_of_their_mean_size": 19.1}, "ωB97M(2) against ωB97M-V": {"on_each_member's_sign": {"agree": 2, "disagree": 0}, "on_each_pair's_order": {"agree": 1, "disagree": 0}, "mean_difference": 9.2, "mean_absolute_difference_as_percent_of_the_mean_size": 3.6, "mean_absolute_difference_in_changes_between_members_as_percent_of_their_mean_size": 3.4}, "CCSD(T) against ωB97M-V": {"on_each_member's_sign": {"agree": 2, "disagree": 0}, "on_each_pair's_order": {"agree": 1, "disagree": 0}, "mean_difference": 3.55, "mean_absolute_difference_as_percent_of_the_mean_size": 1.4, "mean_absolute_difference_in_changes_between_members_as_percent_of_their_mean_size": 13.1}}}, {"quantity": "the length of the bond that breaks, in Å", "methods_and_checks": ["Relaxed in PBE0-D3(BJ), in the DFT code. On 33 measured gas-phase bond lengths, PBE0-D3(BJ) is off by a mean of 0.009 Å (0.5%), and passes the marks that were set beforehand."], "members": [{"member": "PdMe2(PMe3)2", "PBE0-D3(BJ)": 2.091}, {"member": "PtMe2(PMe3)2", "PBE0-D3(BJ)": 2.095}]}]}